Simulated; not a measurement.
{"formula": "MnTi2O5", "space_group": "Cmcm", "property": "dielectric response", "method": {"name": "r²SCAN+U (U = 1.7 eV on Mn and 1.4 eV on Ti) finite displacements for the vibrations and the Born charges, by forces and Berry phases, and HSE06 perturbation theory for the electronic permittivity, at 0 K, in its magnetic order and averaged over that order's domains", "program": "dft", "known_error": "In our tests of this method on magnetic insulators in which HSE06 gave a value, most of them with a U, the electronic permittivity was typically 5% from the measured one (12 crystals, whose mean errors reached 10%), and the static one typically 7% (15, many measured at room temperature, whose mean errors reached 21%)."}, "notes": ["Perturbation theory here doesn't take r²SCAN with spin, so the electronic permittivity is HSE06's, on the same structure.", "The indices and the reflectance, at normal incidence, hold well below the gap and above the vibrations, and the polarisability is by Clausius and Mossotti's relation. A single permittivity is a mean over directions, and the single index and the reflectance follow from the mean electronic permittivity. The principal indices are listed lowest first, and the birefringence is their spread.", "Tensors have x along a and y in the plane of a and b, and a Born tensor is that of the atom at its site's listed position, with a row for each direction of the field. An element's sites are numbered in the structure's order.", "The listed frequencies are harmonic, at Γ and transverse, with each degenerate set given once. Stability away from Γ wasn't calculated.", "The remaining notes are on the crystal's structure and ground state.", "In our tests on oxides of divalent Mn or Ni, the gap in r²SCAN with a U was mostly too narrow, by up to 1.8 eV.", "r²SCAN+U can choose the wrong magnetic order, or give one to a crystal that really has none."], "structure": {"cell": {"a": 3.725, "b": 9.916, "c": 10.263}, "sites": [["Mn", "4c", 0, 0.1916, 0.25], ["Ti", "8f", 0, 0.1319, 0.5664], ["O", "4c", 0, 0.7959, 0.25], ["O", "8f", 0, 0.0456, 0.1094], ["O", "8f", 0, 0.3139, 0.0575]], "relaxed_in": "r²SCAN+U (U = 1.7 eV on Mn and 1.4 eV on Ti)", "starting_structure": "a calculated one from the Open Quantum Materials Database"}, "values": {"static_permittivity": 23.6, "electronic_permittivity": 4.81, "ionic_permittivity": 18.8, "refractive_index": 2.19, "principal_refractive_indices": [2.145, 2.175, 2.259], "birefringence": 0.114, "reflectance_below_the_gap": 0.14, "electronic_polarisability_Å3_per_formula_unit": 12.7, "static_permittivity_tensor": [[22.0, 0, 0], [0, 19.3, 0], [0, 0, 29.5]], "electronic_permittivity_tensor": [[4.73, 0, 0], [0, 5.1, 0], [0, 0, 4.6]], "born_charges_e": [{"site": "Mn", "mean": 2.44, "tensor": [[2.07, 0, 0], [0, 2.48, 0], [0, 0, 2.75]]}, {"site": "Ti", "mean": 5.26, "tensor": [[5.76, 0, 0], [0, 5.34, 0.57], [0, 0.91, 4.68]]}, {"site": "O1", "mean": -2.69, "tensor": [[-2.1, 0, 0], [0, -1.84, 0], [0, 0, -4.12]]}, {"site": "O2", "mean": -2.22, "tensor": [[-0.92, 0, 0], [0, -3.4, 0.26], [0, 0.33, -2.32]]}, {"site": "O3", "mean": -2.92, "tensor": [[-4.83, 0, 0], [0, -2.26, -0.24], [0, -0.21, -1.68]]}], "infrared_active_frequencies_cm-1": [118, 162, 215, 217, 245, 263, 285, 315, 315, 326, 377, 421, 438, 503, 548, 631, 706, 721], "permittivity_that_each_adds": [0.0, 0.01, 0.06, 6.02, 1.48, 1.47, 1.13, 0.06, 1.99, 0.07, 3.96, 0.75, 0.69, 0.67, 0.02, 0.06, 0.04, 0.33], "other_optical_frequencies_cm-1": [107, 123, 147, 157, 160, 186, 203, 212, 214, 261, 276, 279, 291, 338, 363, 398, 420, 450, 454, 482, 490, 509, 588, 602, 613, 750, 758], "highest_polar_longitudinal_frequency_cm-1": 844}, "ground_state": {"method": "r²SCAN+U", "program": "dft", "energy_above_hull_meV_per_atom": 16, "magnetic_order": "antiferromagnetic"}, "notes_on_the_results": {"notes": ["Of the 18.8 that the ions add to the mean permittivity, 6.02 comes from the vibration at 217 cm⁻¹ (kinetic energy 62% O and 30% Mn), 3.96 from that at 377 cm⁻¹ (82% O and 12% Ti) and 1.99 from that at 315 cm⁻¹ (53% O and 39% Ti). The polar vibrations' mean frequency, weighted by what each adds and taken over inverse squares, is 275 cm⁻¹.", "The lowest optical vibration's kinetic energy is 64% Ti and 36% O, and the highest one's 91% O.", "The structure's symmetry forbids piezoelectricity.", "For comparison, the crystal was relaxed again and calculated wholly in PBEsol, with a U of 3.9 eV on Mn. Its volume there is 0.9% smaller. Its gap on the k-mesh is then 1.90 eV. That gives a mean electronic permittivity of 5.78 and a static one of 28.5, with the lowest vibration at 100 cm⁻¹. That relaxation, and any run in PBEsol with phonons or Berry phases, count in this record's times, but not in its values."]}, "run_times": {"this_property": ["r²SCAN+U finite-difference Γ-point phonons with their ground state (32 atoms, 40 k-points, spin-polarised): 12 min on 16 vCPUs (Intel Xeon).", "r²SCAN+U single point with Berry-phase polarisation, 27 runs (32 atoms, 72 k-points, spin-polarised): 32 s to 2.8 min each on 16 vCPUs, summing to 39 min.", "HSE06 single point (32 atoms, 12 k-points, spin-polarised): 84 s on 16 vCPUs (Intel Xeon).", "HSE06 DFPT permittivity and Born charges with their ground state (32 atoms, 12 k-points, further k-points of its own for the field's response, spin-polarised): 5.3 min on 32 vCPUs (Intel Xeon).", "PBEsol+U single point (32 atoms, 36 k-points, spin-polarised): 19 s on 4 vCPUs (AMD EPYC).", "PBEsol+U single point (32 atoms, 96 k-points, spin-polarised): 20 s on 16 vCPUs (AMD EPYC).", "PBEsol+U relaxation (32 atoms, 36 k-points, spin-polarised, 6 steps): 18 s on 16 vCPUs (AMD EPYC).", "PBEsol+U single point with band energies, 3 runs (32 atoms, 96 k-points, spin-polarised): from 20 s (bands at 9 k-points) to 34 s (bands at 76 k-points) on 16 vCPUs (AMD EPYC), summing to 79 s.", "PBEsol+U DFPT Γ-point phonons, permittivity and Born charges with their ground state (32 atoms, 40 k-points, further k-points of its own for the field's response, spin-polarised): 6.4 min on 16 vCPUs (Intel Xeon).", "Together these used 19 vCPU-hours."]}}